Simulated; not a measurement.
{"material": "amorphous SiO₂/largely crystalline HfO₂ with an oxide layer of 75% Ta and 25% Cs", "family": "dipole layers between amorphous silica and largely crystalline hafnia", "design": {"dopant": "Ta", "codopant": "Cs", "share": 25}, "added_cations_1e14_per_cm2": {"Cs": 1.81, "Ta": 5.44}, "method": "Learned potentials made this structure. NEP89 quenched the two films, and PET-MAD relaxed them, and then, with every mass set to 25 u, melted the middle of the stack at 5000 K, held it at 3200 K for 4.5 ps, cooled it to 1400 K in 9 ps and then to 100 K, and relaxed it. r²SCAN at 500 eV (PAW, Γ point, dipole correction) then relaxed it for up to 12 steps, towards 0.12 eV/Å. Atoms tagged 0 stayed where the potentials put them, and those tagged 2 moved as one body. The undoped stacks' and crystalline oxides' values were calculated beforehand in the DFT code, with the same PAW files. A threshold shift is the vacuum step of a blank, which is the same stack with a layer of HfO₂, less this stack's.", "check_against_measurements": "This method missed its check: for six elements, differences between mean shifts were 0.32 V off, where 0.25 was allowed and predicting no change gives 0.44. That supports a large change's direction, and not its size. The other quantities are unchecked. No measured shift was compared for Cs.", "limits": "There is no silicon channel, gate metal or fixed charge, and the layer was put at the interface by hand. The potentials have no explicit long-range electrostatics. PET-MAD's energies favour large dipoles more than r²SCAN's do, so it probably exaggerates differences between layers. The slab's free faces can set its gap. The melt's height is fixed by an assumed volume for each oxide, which the added thickness mostly repeats.", "note": "This is one small glass. Its step scatters from glass to glass by 0.6 to 1.2 V, depending on the layer, so only the mean of many is a prediction. A state's shares are as the DFT code divides it among the atoms, and another division would give other shares.", "zero_of_the_shifts": "The blank only adds HfO₂ to HfO₂, which should shift nothing, yet its vacuum step lies 0.26 ± 0.05 V from that of the stack with no layer, for an unknown cause. So the zero of these shifts is unsure by about that much, and those from the blank were mostly more negative than the measured ones.", "threshold_shift_of_all_cells_V": {"mean": -0.837, "standard_error": 0.093, "cells": 128, "mean_from_the_stack_with_no_layer": -0.572}, "r2SCAN": {"vacuum_step_hafnia_less_silica_eV": -1.115, "slab_gap_eV": 4.098, "highest_filled_state_shares": {"O": 0.96, "Si": 0.0, "Hf": 0.04, "Ta": 0.0, "Cs": 0.0}, "lowest_empty_state_shares": {"O": 0.37, "Si": 0.0, "Hf": 0.18, "Ta": 0.46, "Cs": 0.0}, "threshold_shift_V": -0.587, "largest_force_left_eV_per_angstrom": 0.118, "dopants": {"Cs": {"effective_coordination_number": 6.1, "oxygen_bond_angstrom": 3.106, "share_of_its_oxygens_on_Si": 0.42, "share_of_its_oxygens_on_Hf": 0.5}, "Ta": {"effective_coordination_number": 4.95, "oxygen_bond_angstrom": 1.939, "share_of_its_oxygens_on_Si": 0.32, "share_of_its_oxygens_on_Hf": 0.48}}, "Si_O_Si_bridges": 43, "oxygens_on_one_Si": 10, "O_O_bonds": 0}, "structure_from_the_learned_potentials": {"cell_angstrom": [10.5, 10.5, 30.0], "elements": "O O O O O Si Si Si Si O Si Si O O O O O O O O Si Si O O Si Si O O O O Si O O Si Si O O Si O O Si Si Si Si O Si O O O O O O Si Si O O O Si O O O O O Si O O O O O Si O O Hf O Hf Hf Hf Hf O O O O O O O O O O O Hf O O O O O O O O O O O O O O Hf Hf Hf O O O O O Hf Hf Hf O O O O O Hf Hf Hf Hf Hf Hf O Hf O Hf Hf O O O O O Hf Hf O O Hf O O O O Ta O O O Ta Cs O O O Ta O O O O Ta Cs O O O Ta Ta O O", "tags": "011010011110010011100101011000111100001111111011100001110000000000111001221111211121211221222121121212211212212121211212122122221122111121222112111111111111111111111111", "positions_angstrom": [[1.5, 6.109, 8.684], [0.819, 2.498, 11.641], [1.076, 10.273, 11.474], [9.453, 1.032, 5.357], [8.704, 9.164, 13.519], [4.208, 8.184, 6.362], [9.647, 2.476, 6.152], [7.694, 9.509, 12.311], [1.993, 8.976, 10.951], [3.498, 9.501, 10.562], [7.058, 4.333, 9.685], [3.072, 6.487, 8.55], [7.533, 4.379, 8.053], [8.758, 6.612, 12.79], [8.498, 3.562, 5.738], [2.8, 2.696, 7.676], [2.003, 1.448, 9.795], [1.799, 4.867, 12.771], [4.355, 5.725, 12.201], [9.347, 2.106, 7.715], [7.524, 4.675, 6.467], [8.553, 6.85, 11.193], [7.769, 8.031, 7.796], [5.95, 2.408, 12.725], [6.704, 9.218, 7.826], [0.361, 7.21, 9.021], [4.326, 0.571, 13.917], [3.265, 4.152, 5.592], [8.193, 6.123, 6.082], [9.105, 8.671, 5.556], [2.181, 3.501, 11.976], [7.866, 0.614, 11.914], [9.774, 0.81, 9.794], [6.683, 1.679, 11.459], [9.963, 10.041, 5.868], [0.976, 9.902, 5.349], [5.645, 8.907, 6.64], [2.952, 1.328, 8.541], [5.562, 0.639, 10.967], [3.193, 2.582, 12.867], [4.576, 2.163, 13.626], [4.199, 5.159, 10.708], [0.673, 1.137, 10.637], [4.183, 4.401, 15.686], [9.87, 6.825, 10.234], [2.338, 2.895, 6.119], [7.929, 8.391, 11.112], [3.726, 6.544, 9.996], [5.474, 4.538, 9.928], [3.351, 7.867, 7.715], [0.69, 3.065, 5.987], [9.98, 10.101, 7.49], [4.397, 5.188, 6.23], [4.822, 10.169, 9.927], [5.848, 9.139, 9.221], [4.793, 3.079, 14.942], [5.934, 4.643, 6.027], [2.359, 10.478, 5.964], [3.961, 5.355, 7.798], [3.424, 9.337, 5.542], [2.252, 0.192, 7.596], [2.692, 1.472, 5.369], [4.458, 0.77, 8.804], [8.807, 7.499, 6.689], [10.143, 7.243, 7.552], [4.354, 6.725, 5.615], [1.212, 8.487, 9.596], [7.745, 5.548, 10.547], [7.308, 2.832, 10.429], [9.003, 0.622, 8.272], [7.481, 0.161, 7.842], [2.118, 7.837, 12.092], [3.978, 4.863, 24.222], [5.128, 3.112, 24.647], [7.132, 8.427, 20.258], [4.961, 6.582, 18.297], [0.307, 7.897, 19.889], [0.711, 1.26, 20.447], [10.378, 3.122, 24.651], [1.244, 9.898, 21.03], [4.061, 5.36, 19.444], [1.226, 3.11, 21.061], [2.686, 3.12, 24.598], [7.655, 5.806, 15.096], [5.449, 4.863, 22.833], [8.555, 10.426, 17.123], [9.024, 8.704, 19.943], [5.448, 8.365, 22.831], [10.375, 10.121, 24.646], [7.376, 4.805, 16.783], [7.933, 10.119, 24.596], [7.975, 8.369, 22.639], [5.45, 1.366, 22.828], [1.489, 4.186, 18.789], [2.684, 10.116, 24.594], [6.447, 0.896, 18.46], [0.507, 6.828, 18.115], [2.728, 1.372, 22.639], [1.809, 1.22, 18.806], [2.726, 8.37, 22.634], [6.643, 3.109, 20.879], [5.126, 10.115, 24.644], [5.123, 6.613, 24.646], [4.001, 2.699, 20.257], [3.041, 10.201, 17.713], [1.314, 10.122, 23.121], [1.796, 2.612, 17.301], [7.977, 4.868, 22.641], [10.374, 6.618, 24.647], [6.395, 0.343, 15.465], [7.932, 6.622, 24.597], [3.254, 6.961, 17.183], [6.567, 3.116, 23.121], [5.514, 1.352, 20.215], [1.317, 3.122, 23.123], [4.744, 7.812, 19.927], [6.859, 6.582, 21.03], [7.978, 1.371, 22.64], [6.617, 8.349, 18.28], [7.936, 3.119, 24.598], [2.892, 4.245, 20.489], [3.976, 8.364, 24.219], [9.227, 8.368, 24.224], [7.67, 4.804, 20.437], [6.563, 6.615, 23.122], [9.23, 4.868, 24.225], [2.682, 6.62, 24.59], [3.982, 1.365, 24.222], [1.645, 6.877, 20.964], [8.761, 1.77, 17.884], [6.565, 10.117, 23.121], [0.198, 8.37, 22.834], [9.562, 6.001, 20.073], [9.501, 1.165, 19.649], [2.033, 8.752, 18.977], [6.877, 5.529, 18.648], [9.23, 1.371, 24.226], [3.203, 8.769, 20.595], [0.2, 1.374, 22.835], [2.727, 4.865, 22.637], [1.312, 6.619, 23.118], [6.872, 8.407, 15.5], [9.435, 5.085, 16.986], [0.198, 4.869, 22.832], [3.962, 5.56, 14.63], [8.408, 7.515, 14.617], [2.822, 1.193, 16.46], [6.425, 10.164, 21.0], [1.626, 6.705, 14.788], [10.251, 4.985, 18.617], [0.552, 0.204, 14.391], [4.661, 9.514, 16.703], [9.861, 7.661, 15.665], [2.78, 4.058, 16.382], [5.198, 9.494, 14.54], [3.941, 8.153, 14.112], [7.581, 2.915, 16.738], [1.75, 9.19, 16.437], [10.403, 2.362, 16.912], [6.741, 9.952, 17.071], [9.231, 3.797, 13.545], [5.282, 5.01, 16.75], [3.045, 3.986, 10.668], [8.928, 3.688, 19.191], [1.561, 7.379, 16.514], [2.964, 6.517, 13.346], [6.207, 9.254, 12.941], [4.002, 10.445, 19.693]]}, "structure_after_r2SCAN": {"cell_angstrom": [10.5, 10.5, 30.0], "elements": "O O O O O Si Si Si Si O Si Si O O O O O O O O Si Si O O Si Si O O O O Si O O Si Si O O Si O O Si Si Si Si O Si O O O O O O Si Si O O O Si O O O O O Si O O O O O Si O O Hf O Hf Hf Hf Hf O O O O O O O O O O O Hf O O O O O O O O O O O O O O Hf Hf Hf O O O O O Hf Hf Hf O O O O O Hf Hf Hf Hf Hf Hf O Hf O Hf Hf O O O O O Hf Hf O O Hf O O O O Ta O O O Ta Cs O O O Ta O O O O Ta Cs O O O Ta Ta O O", "tags": "011010011110010011100101011000111100001111111011100001110000000000111001221111211121211221222121121212211212212121211212122122221122111121222112111111111111111111111111", "positions_angstrom": [[1.5, 6.109, 8.684], [0.785, 2.447, 11.582], [1.061, 10.22, 11.452], [9.453, 1.032, 5.357], [8.634, 8.971, 13.509], [4.208, 8.184, 6.362], [9.647, 2.476, 6.152], [7.668, 9.339, 12.274], [1.962, 8.915, 10.932], [3.46, 9.434, 10.512], [7.052, 4.239, 9.669], [3.072, 6.487, 8.55], [7.533, 4.379, 8.053], [8.771, 6.431, 12.767], [8.498, 3.562, 5.738], [2.8, 2.696, 7.676], [2.002, 1.395, 9.793], [1.744, 4.757, 12.663], [4.327, 5.628, 12.18], [9.347, 2.106, 7.715], [7.524, 4.675, 6.467], [8.571, 6.702, 11.173], [7.769, 8.031, 7.796], [5.95, 2.281, 12.68], [6.704, 9.218, 7.826], [0.345, 7.18, 9.019], [4.282, 0.356, 13.711], [3.265, 4.152, 5.592], [8.193, 6.123, 6.082], [9.105, 8.671, 5.556], [2.167, 3.413, 11.872], [7.838, 0.446, 11.865], [9.757, 0.78, 9.787], [6.683, 1.554, 11.418], [9.963, 10.041, 5.868], [0.976, 9.902, 5.349], [5.645, 8.907, 6.64], [2.952, 1.328, 8.541], [5.519, 0.549, 10.966], [3.183, 2.454, 12.719], [4.534, 1.955, 13.482], [4.19, 5.098, 10.673], [0.661, 1.079, 10.614], [4.018, 4.071, 15.571], [9.889, 6.707, 10.224], [2.338, 2.895, 6.119], [7.936, 8.231, 11.08], [3.742, 6.509, 9.989], [5.479, 4.486, 9.91], [3.351, 7.867, 7.715], [0.69, 3.065, 5.987], [9.98, 10.101, 7.49], [4.397, 5.188, 6.23], [4.782, 10.118, 9.9], [5.836, 9.111, 9.206], [4.699, 2.788, 14.85], [5.934, 4.643, 6.027], [2.359, 10.478, 5.964], [3.961, 5.355, 7.798], [3.424, 9.337, 5.542], [2.252, 0.192, 7.596], [2.692, 1.472, 5.369], [4.458, 0.77, 8.804], [8.807, 7.499, 6.689], [10.143, 7.243, 7.552], [4.354, 6.725, 5.615], [1.157, 8.476, 9.576], [7.772, 5.405, 10.548], [7.278, 2.704, 10.364], [9.003, 0.622, 8.272], [7.481, 0.161, 7.842], [2.061, 7.757, 12.051], [3.849, 4.243, 24.093], [4.999, 2.492, 24.518], [7.037, 7.858, 20.147], [4.772, 6.087, 18.168], [0.237, 7.425, 19.917], [0.531, 0.691, 20.324], [10.249, 2.502, 24.522], [1.061, 9.289, 20.893], [3.84, 4.875, 19.278], [1.103, 2.51, 20.934], [2.557, 2.5, 24.468], [7.551, 5.565, 15.041], [5.319, 4.243, 22.704], [8.388, 10.059, 16.955], [8.931, 8.174, 19.853], [5.318, 7.745, 22.701], [10.245, 9.501, 24.516], [7.256, 4.43, 16.658], [7.804, 9.499, 24.467], [7.846, 7.749, 22.51], [5.32, 0.746, 22.699], [1.321, 3.695, 18.699], [2.554, 9.497, 24.464], [6.305, 0.48, 18.409], [0.356, 6.408, 18.094], [2.598, 0.752, 22.509], [1.664, 0.725, 18.708], [2.596, 7.75, 22.504], [6.539, 2.544, 20.776], [4.996, 9.496, 24.514], [4.994, 5.994, 24.516], [3.884, 2.239, 20.175], [2.947, 9.779, 17.661], [1.184, 9.502, 22.991], [1.709, 2.17, 17.22], [7.847, 4.248, 22.512], [10.245, 5.998, 24.518], [6.156, 0.082, 15.489], [7.802, 6.002, 24.467], [3.07, 6.535, 17.069], [6.438, 2.496, 22.992], [5.408, 0.87, 20.182], [1.188, 2.502, 22.993], [4.689, 7.314, 19.805], [6.706, 6.006, 20.921], [7.849, 0.751, 22.511], [6.556, 7.917, 18.157], [7.806, 2.499, 24.469], [2.707, 3.757, 20.387], [3.847, 7.745, 24.09], [9.097, 7.748, 24.095], [7.545, 4.275, 20.307], [6.434, 5.995, 22.992], [9.1, 4.248, 24.096], [2.553, 6.0, 24.46], [3.852, 0.745, 24.092], [1.449, 6.139, 20.866], [8.685, 1.389, 17.682], [6.435, 9.497, 22.992], [0.068, 7.75, 22.705], [9.364, 5.478, 20.016], [9.366, 0.714, 19.457], [2.018, 8.184, 18.934], [6.721, 5.047, 18.539], [9.101, 0.751, 24.096], [3.195, 8.299, 20.497], [0.07, 0.754, 22.705], [2.598, 4.245, 22.507], [1.182, 5.999, 22.989], [6.759, 8.166, 15.354], [9.318, 4.684, 16.885], [0.068, 4.25, 22.703], [3.758, 5.262, 14.56], [8.321, 7.262, 14.565], [2.842, 0.804, 16.435], [6.295, 9.578, 20.877], [1.493, 6.522, 14.703], [10.117, 4.571, 18.53], [0.563, -0.14, 14.313], [4.561, 9.088, 16.676], [9.74, 7.355, 15.671], [2.642, 3.642, 16.28], [5.151, 9.297, 14.424], [3.871, 7.928, 14.078], [7.496, 2.545, 16.555], [1.577, 8.859, 16.458], [10.349, 1.9, 16.705], [6.579, 9.56, 17.052], [9.459, 3.645, 13.712], [5.151, 4.656, 16.609], [3.034, 3.929, 10.576], [8.789, 3.216, 19.009], [1.371, 7.045, 16.477], [2.895, 6.378, 13.304], [6.154, 9.069, 12.83], [3.883, 9.975, 19.645]]}, "run_times": ["melt and quench of 2 cells with the learned potential PET-MAD, 64 runs (168 atoms): 2,110 to 6,771 s each on 4 vCPUs (AMD EPYC, Intel Xeon).", "r²SCAN relaxation, 128 runs (168 atoms): 144 to 1,174 s each on 16 vCPUs (AMD EPYC, Intel Xeon).", "HSE06 single point, 4 runs (168 atoms): 467 to 1,101 s each on 16 vCPUs (AMD EPYC)."]}